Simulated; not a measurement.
{"formula": "MgGeP", "space_group": "P-3m1", "property": "band gap", "method": {"name": "HSE06, without phonons or spin–orbit coupling", "program": "dft", "known_error": "In our tests HSE06 closed several narrow gaps, of up to 0.3 eV, and an optical one of 0.75 eV. A zero can also be false where the real crystal has a lower symmetry."}, "values": {"band_gap_eV": 0.0}, "structure": {"cell": {"a": 4.247, "c": 8.658}, "sites": [["Mg", "2d", "1/3", "2/3", 0.1279], ["Ge", "2d", "1/3", "2/3", 0.5468], ["P", "2d", "1/3", "2/3", 0.816]], "relaxed_in": "r²SCAN", "starting_structure": "a calculated one from the Alexandria database"}, "ground_state": {"method": "r²SCAN", "program": "dft", "energy_above_hull_meV_per_atom": 109, "band_gap_eV": 0.0, "magnetic_order": "none"}, "notes_on_the_results": {"notes": ["The valence and conduction bands overlap, by at least 0.39 eV.", "The remaining notes are on the crystal's structure and ground state.", "The crystal's relaxation began in space group C2/m with 6 atoms in the primitive cell, and ended within 0.03 Å of the higher symmetry of space group P-3m1."]}, "run_times": {"this_property": ["HSE06 single point with band energies (6 atoms, 144 k-points, bands at 1 k-point): 13 s on 16 vCPUs (AMD EPYC)."]}}